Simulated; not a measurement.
{"formula": "TiIrCuZn", "space_group": "F-43m", "property": "optical response and colour of a metal", "method": {"name": "r²SCAN", "program": "dft", "known_error": "In our tests on 21 metals, its reflectance near 633 nm missed the measured one by 4 percentage points in the median, but by 19 to 28 in copper, TiN and AuAl₂, and in an earlier test by 38 in VN."}, "notes": ["The spectrum is that of independent particles, without local fields or spin–orbit coupling. The free electrons' damping isn't calculated, but taken as 0.1 eV. The transitions between bands are smeared by 0.1 eV, and their lifetimes, which would smooth peaks and dips, are left out.", "A reflectance is a flat surface's at normal incidence, and the colour is that of its mirror reflection in daylight. They and ε are means over polarisations. The film is free-standing and has that mean ε, and the sunlight is AM1.5G. The sphere is far smaller than the wavelength, and a value for a range is a mean over photon energy. The dip is the lowest clear local minimum from 390 to 750 nm, and its place is only rough.", "r²SCAN puts the filled d bands of Cu too high, so any transitions from them begin too low, in a true metal by some tenths of an eV.", "The lowest plasmon is taken as the first energy at which ε₁ rises through zero with an ε₂ under 2, or under 5 if that zero is sharp. The strongest peak of energy loss can lie far higher. Over 8 eV ε₁ often grazes zero, so the plasmon can be many eV wide, and another zero could have counted. Its energy hasn't been tested against measurement."], "values": {"unscreened_plasma_energy_of_free_electrons_eV": 4.7, "lowest_plasmon_eV": 14.82, "interband_onset_eV": null, "reflectance_percent": {"450 nm": 52, "550 nm": 50, "633 nm": 52, "650 nm": 50}, "permittivity_at_633_nm": {"ε1": 9.9, "ε2": 24}, "dip_in_reflectance": {"wavelength_nm": 400, "reflectance_percent": 47}, "interband_ε2": {"0.5 eV": 49, "0.75 eV": 31, "1 eV": 27, "1.25 eV": 10, "1.5 eV": 17, "2 eV": 24, "3 eV": 16, "5 eV": 9.2}, "colour_CIELAB": {"L*": 76, "a*": 4, "b*": 0, "C*": 4}, "sunlight_absorbed_by_an_opaque_piece_percent": 46, "daylight_through_a_10_nm_film_percent": 22, "absorption_of_a_small_sphere_in_water_um2_per_um3": {"400 to 700 nm": 11, "700 to 1350 nm": 6.7}, "mean_interband_ε2_from_800_to_2500_nm": 24}, "structure": {"cell": {"a": 6.043}, "sites": [["Ti", "4a", 0, 0, 0], ["Ir", "4c", 0.25, 0.25, 0.25], ["Cu", "4d", 0.75, 0.75, 0.75], ["Zn", "4b", 0.5, 0.5, 0.5]], "relaxed_in": "r²SCAN", "starting_structure": "a calculated one from the Open Quantum Materials Database"}, "ground_state": {"method": "r²SCAN", "program": "dft", "energy_above_hull_meV_per_atom": 80, "magnetic_order": "none"}, "notes_on_the_results": {"notes": ["The mean ε₁ first rises through zero at 1.29 eV, but with an ε₂ of 10 that is too damped to count as a plasmon. The lowest zero that is sharp, or has little loss, is the plasmon at 14.82 eV.", "Up to 8 eV, the mean ε₂ of the transitions between bands has local peaks of 24 at 2.0 eV, 21 at 4.2 eV and 7.9 at 6.5 eV. It is already over 1 at 0.3 eV, the lowest energy that is looked at, so no onset is given. A clear window, in which it stays under 1 just above the plasmon, is looked for only where the plasmon lies under 5 eV.", "Between 0.5 and 5 eV, a small sphere of it in water absorbs with its most prominent peak at 1.27 eV, where its cross-section for each volume is 12 μm² per μm³ and ε is −1.8 + 11i. By 5 eV that cross-section has risen further, to 58. The sphere's plasmon needs ε₁ near −3.5 and a small ε₂."]}, "run_times": {"this_property": ["r²SCAN single point with independent-particle optics (4 atoms, 10×10×10 k-mesh, 59 bands, k·p interpolation between the k-points): 40 s on 4 vCPUs (Intel Xeon)."]}}